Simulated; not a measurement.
{"formula": "Y5Au2", "space_group": "C2/c", "property": "plasma frequency and Fermi velocity", "method": {"name": "r²SCAN", "program": "The DFT code and BoltzTraP2 26.3.1", "known_error": "In our tests on 28 metals, its plasma frequencies missed the measured ones by 13% in the median and were mostly too high, most of all in the magnets Fe and FeSn, at 1.7 and 2.6 times the measured."}, "notes": ["BoltzTraP2 interpolated the bands from 1188 irreducible k-points. The sums over the Fermi surface are at 300 K, without spin–orbit coupling. The plasma frequency is Drude's, unscreened. All electrons are taken to have one mean free path λ, which isn't calculated. Correlations that make electrons heavier are left out."], "structure": {"cell": {"a": 16.719, "b": 6.768, "c": 7.047, "beta": 95.99}, "sites": [["Y", "4e", 0, 0.053, 0.25], ["Y", "8f", 0.094, 0.3805, 0.9417], ["Y", "8f", 0.2217, 0.0557, 0.3034], ["Au", "8f", 0.1108, 0.2133, 0.5593]], "relaxed_in": "r²SCAN", "starting_structure": "a calculated one from the Alexandria database"}, "values": {"plasma_frequency_eV": 1.46, "rms_fermi_velocity_1e5_m_per_s": 1.74, "resistivity_times_mean_free_path_1e-16_ohm_m2": 44.2, "lowest_plasma_frequency_eV": 1.08, "highest_plasma_frequency_eV": 1.83, "resistivity_times_mean_free_path_along_best_axis_1e-16_ohm_m2": 29.8, "resistivity_times_mean_free_path_along_worst_axis_1e-16_ohm_m2": 72.6}, "ground_state": {"method": "r²SCAN", "program": "dft", "energy_above_hull_meV_per_atom": 29, "magnetic_order": "none"}, "notes_on_the_results": {"notes": ["The plasma frequency is 1.83 eV normal to the ab plane, 1.36 along a and 1.08 along b, with a root mean square of 1.46. On their own k-mesh, these sums have 0.76 states per eV and atom at the Fermi level.", "The resistivity times λ is 29.8 × 10⁻¹⁶ Ω m² at 3° from c, 48.7 at 3° from the normal to the bc plane and 72.6 along b, with a harmonic mean of 44.2."]}, "run_times": {"this_property": ["r²SCAN single point with band energies, 4 runs (14 atoms, 120 k-points): from 40 s (bands at 160 k-points) to 3.1 min (bands at 320 k-points) on 4 vCPUs, summing to 7.0 min.", "r²SCAN single point with band energies, 2 runs (14 atoms, 120 k-points): 43 s (bands at 409 k-points) and 62 s (bands at 1,188 k-points) on 16 vCPUs.", "r²SCAN single point with band energies (14 atoms, 120 k-points, bands at 320 k-points): 4 s on one H100 GPU.", "BoltzTraP2, band interpolation and Boltzmann transport, 4 runs (14 atoms): from 3 s (9 bands, 57 irreducible k-points) to 9 s (9 bands, 1,188 irreducible k-points) on 4 vCPUs (Intel Xeon), summing to 19 s.", "Together these used 57 vCPU-minutes and 4 s of an H100."]}}